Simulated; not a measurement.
{"material": "amorphous Si₈₀La₁₅Zr₅ oxynitride with 35% N", "nominal_atomic_percent": {"La": 5.69, "N": 21.73, "O": 40.36, "Si": 30.32, "Zr": 1.9}, "how_its_cells_were_made": "The learned potential PET-MAD-S 1.6 cooled 6 melts of about 99 atoms (starting temperature 3800 to 4200 K) at 84 to 92 K/ps, with its pressure corrected to DFT's, to 45% of their starting temperature, and then to 300 K in a few ps. VASP, in r²SCAN+rVV10 without spin, then relaxed each glass's atoms and volume at 0 K. Springs kept the hot anions from pairing. So fast a quench leaves more disorder than a real glass has, and the composition may really crystallise or unmix.", "cell": "Number 5 of 6. One cell's values scatter about the glass's.", "atoms_in_the_cell": {"La": 6, "N": 22, "O": 40, "Si": 30, "Zr": 2}, "structure": {"method": "A learned potential's quench, last relaxed in r²SCAN+rVV10 by our DFT code.", "cubic_cell_side_angstrom": 10.908, "positions_angstrom": {"La": [[9.24, 6.12, 3.33], [5.77, 2.5, 7.06], [6.91, 8.46, 5.99], [10.66, 10.42, 3.03], [1.84, 4.07, 7.11], [1.62, 9.19, 10.16]], "N": [[3.88, 9.61, 7.99], [4.85, 4.7, 0.48], [9.3, 1.62, 0.68], [1.9, 0.57, 10.48], [2.78, 7.5, 4.04], [6.41, 1.27, 0.77], [6.87, 5.63, 9.45], [0.86, 1.46, 2.05], [8.05, 1.27, 6.63], [10.01, 9.92, 9.99], [4.91, 10.05, 10.52], [3.77, 7.53, 9.77], [6.33, 7.78, 0.16], [5.11, 1.39, 9.08], [8.33, 10.65, 2.29], [8.72, 4.21, 4.81], [5.53, 10.11, 2.49], [1.96, 9.27, 6.13], [10.72, 8.39, 7.69], [7.89, 0.73, 9.42], [1.3, 5.21, 9.4], [6.74, 3.27, 9.57]], "O": [[8.46, 7.68, 9.16], [3.68, 0.71, 1.58], [4.47, 9.28, 5.23], [7.92, 4.19, 7.4], [7.85, 5.92, 1.63], [1.66, 7.19, 0.51], [1.59, 2.27, 5.53], [3.13, 5.59, 1.98], [5.91, 7.79, 8.27], [7.42, 8.14, 2.85], [3.51, 7.17, 6.9], [1.78, 9.93, 1.72], [4.27, 3.87, 5.99], [5.48, 6.59, 2.46], [10.53, 1.54, 9.22], [7.72, 2.38, 2.86], [1.04, 6.75, 5.94], [4.99, 4.32, 3.37], [3.7, 2.25, 3.99], [10.34, 5.94, 0.49], [8.48, 9.65, 7.62], [4.25, 4.73, 8.94], [10.18, 2.87, 6.69], [7.26, 9.98, 4.65], [3.83, 8.35, 1.39], [10.44, 8.1, 2.1], [6.17, 10.5, 7.66], [2.38, 10.9, 4.05], [3.65, 0.75, 6.17], [0.41, 3.53, 0.31], [10.13, 5.47, 6.96], [10.54, 10.89, 6.14], [2.03, 2.38, 8.39], [2.54, 4.77, 4.34], [9.68, 1.61, 4.43], [9.26, 7.44, 5.51], [10.0, 3.5, 2.57], [0.77, 6.01, 2.75], [9.46, 4.4, 9.53], [1.24, 10.73, 8.16]], "Si": [[10.65, 2.51, 1.38], [3.88, 3.8, 4.42], [2.4, 7.68, 5.69], [10.85, 4.8, 10.3], [7.11, 9.8, 3.03], [9.43, 8.94, 8.78], [10.45, 7.04, 6.56], [9.47, 0.66, 10.13], [5.16, 0.14, 1.1], [6.94, 7.27, 9.55], [7.94, 4.38, 9.06], [2.68, 1.34, 4.89], [4.21, 7.92, 8.2], [4.76, 5.21, 2.04], [9.62, 1.4, 6.07], [4.95, 10.64, 8.89], [0.36, 6.93, 1.39], [7.72, 0.18, 7.82], [0.6, 9.84, 6.98], [1.23, 1.22, 9.11], [6.52, 1.65, 10.01], [8.97, 2.94, 3.73], [4.71, 8.41, 0.06], [2.06, 0.63, 1.22], [5.57, 4.55, 9.9], [7.91, 1.24, 1.67], [3.53, 10.04, 6.34], [6.81, 7.12, 1.68], [9.22, 4.18, 6.4], [2.3, 6.04, 3.33]], "Zr": [[2.95, 5.65, 10.47], [3.57, 9.42, 3.1]]}}, "density": {"method": "The volume that VASP's r²SCAN+rVV10 gave after the learned potential's quench.", "known_error": "It was 4% from the measured density (root mean square) in 45 oxide glasses and dense films.", "g_per_cm3": 3.59}, "thermal_conductivity": {"method": "Calculated by the harmonic theory of Allen and Feldman, in r²SCAN+rVV10 without spin, by our plane-wave PAW DFT code. That relaxed the cell's atoms again at its volume, to 0.003 eV/Å, and found its force constants by perturbation theory, at 500 eV and Γ. They were interpolated to 4×4×4 wavevectors, with the long-ranged forces of the Born charges. A mode's diffusivity sums its couplings to the others by the heat flux, and we gave that sum's delta function a Gaussian's standard deviation of 1.5 meV, which is four spacings of the lower half of the modes. The modes have Bose–Einstein statistics, and the structure is frozen at every temperature. Anharmonicity, the long free paths of sound waves, any electrons' heat and a film's interfaces are left out.", "known_error": "It usually reads low, and it failed its check on films. For about 55 bulk oxide glasses at room temperature, it gave a median 0.8 of the measured value, and 0.65 to 1.1 for eight in ten. About a quarter of those were measured as diffusivities, which we multiplied by our own heat capacities. For 19 oxide and nitride films the median was 0.8 too, but that range was 0.5 to 1.6, and it predicted the changes between one laboratory's films no better than assuming none. In–Zn and In–Ga–Zn oxides read 0.45 to 0.75, and no oxide of Hf or Zr could be checked. Other temperatures are nearly unchecked, and the cold values can be much lower still, as Si₃N₄'s was at 100 K.", "at_300_k_w_per_m_k": 0.819, "along_x_y_and_z_at_300_k_w_per_m_k": [0.789, 0.812, 0.855], "by_temperature_w_per_m_k": {"100 K": 0.357, "150 K": 0.527, "200 K": 0.653, "250 K": 0.747, "300 K": 0.819, "400 K": 0.917, "500 K": 0.978, "600 K": 1.02}}, "dielectric_response": {"method": "Perturbation theory in r²SCAN+rVV10 by our DFT code, on a shifted 2×2×2 mesh, with the ions' part from the harmonic modes at Γ. One soft mode can dominate that part in a cell.", "known_error": "These weren't themselves checked against measurements. In 356 oxide cells both constants were a median 2% above those of a method in VASP, whose static constant erred by about 25% against measured oxides. That one was 1.6 to 1.8 times too high for five of nine films with much La or Zr, and only 0.4 to 0.6 of the four highest measured constants, those of Nb₂O₅, SrTa₂O₆, LaLuO₃ and a bismuth borate.", "electronic_dielectric_constant": 3.34, "static_dielectric_constant": 10.2, "mean_born_charges_e": {"La": 3.94, "N": -2.32, "O": -1.97, "Si": 3.24, "Zr": 4.47}}, "run_times": ["r²SCAN+rVV10 relaxation, perturbation theory with a field and Allen–Feldman sums in our DFT code (100 atoms): 395 s on 16 vCPUs (AMD EPYC)."]}